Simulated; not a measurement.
{"formula": "Ba2Ho(BO3)2Cl", "space_group": "P2_1/m", "property": "lattice thermal conductivity", "of": {"temperature_K": 600}, "method": {"name": "the phonons' Boltzmann equation with three-phonon, four-phonon and isotope scattering, and wave-like tunnelling between branches, on forces from r²SCAN", "program": "Our DFT code, phono3py 4.13 and FourPhonon 1.3, with our own scripts for the force constants", "known_error": "In our tests near 300 K, some in PBEsol, crystals that were too anharmonic for this method or had imaginary modes came out at 0.3 to 4 times the measured value."}, "notes": ["An element's sites are numbered in the order in which the structure lists them.", "Wavevectors q are in the reciprocal axes of the conventional cell.", "Our tests of these vibrations against measurement had no crystal with a partly filled 4f shell in the core.", "The remaining notes are on the crystal's structure and ground state.", "Ho is calculated as trivalent, with its 4f electrons held in the core, so their moment and levels are left out. Its PAW file is pslibrary's, regenerated with an added f projector that was set by agreement with VASP.", "The gap in r²SCAN is usually too narrow, but the 4f levels that are left out, above all Pr's and Tb's, can really lie inside a wide gap, and make the real one narrower still."], "caution": "Some of these results are doubtful; see the notes after them.", "values": {"conductivity_W_per_m_K": null}, "structure": {"cell": {"a": 6.412, "b": 5.297, "c": 11.283, "beta": 96.17}, "sites": [["Ba", "2e", 0.0915, 0.25, 0.205], ["Ba", "2e", 0.3433, 0.25, 0.5757], ["Ho", "2e", 0.3484, 0.25, 0.9138], ["B", "2e", 0.6232, 0.25, 0.2733], ["B", "2e", 0.7898, 0.25, 0.9278], ["O", "2e", 0.4761, 0.25, 0.3531], ["O", "2e", 0.9938, 0.25, 0.9075], ["O", "4f", 0.2921, 0.5272, 0.764], ["O", "4f", 0.3255, 0.5303, 0.0649], ["Cl", "2e", 0.8513, 0.25, 0.5869]], "relaxed_in": "r²SCAN", "starting_structure": "a measured one from the Crystallography Open Database"}, "ground_state": {"method": "r²SCAN", "program": "our DFT code", "energy_above_hull_meV_per_atom": 0, "magnetic_order_without_4f_moments": "none"}, "notes_on_the_results": {"notes": ["The conductivity isn't settled, since at 600 K the calculated widths of its phonons are on average 8.2% of their frequencies, and we trust this perturbation theory only up to 8%. Without four-phonon scattering, whose calculated rates are unsure once they are so high, the mean width would be 5.4%. The fitted force constants give no imaginary phonon.", "The solution itself came to 0.93 W/(m K), as a mean over directions. That and the figures below may be far off, and count as no values. In our tests, crystals that were too anharmonic mostly came out at 0.4 to 0.9 times their measured conductivities, but CuI at 4 times. The force constants were fitted to the forces in 70 randomly displaced supercells, with Born charges found by perturbation theory in our DFT code with r²SCAN.", "By direction, the solution came to 1.03 W/(m K) along a, 1.03 along b and 0.75 along c, and its principal values are 0.68, 1.03 and 1.07. The lowest lies 20° from the normal to a and b.", "The heat capacity is 2.30 MJ/(m³ K). In displacements as large as classical thermal motion's, the cubic forces are 19% of the harmonic ones. The strongest bonds set that figure, which says little of a loosely held atom. Over all the modes, most of which carry little heat, the phonons' widths are on average 8.2% of their frequencies, and would be 5.4% without four-phonon scattering. Four-phonon collisions make 21% of the scattering of those that carry the heat.", "Half of the heat is carried by phonons below 44 cm⁻¹, and nine tenths below 262, in a spectrum that reaches 1419 and whose widest gap runs from 972 to 1182. Half is carried by free paths of over 7.2 nm, in modes that hold 0.54% of the heat capacity. Half is carried by phonons that are faster than 2.2 km/s, and half by those that live longer than 2.5 ps. These medians follow whichever modes still carry the heat, so more scattering can raise them.", "By frequency, in steps of 50 cm⁻¹ from zero, the shares of the heat are 59, 20, 7, 2, 1, 3, 2 and 1%, with 5% above 400. By branch, counted from the lowest at each wavevector, the first 6 carry 23, 22, 19, 5, 5 and 1%, and the other 66 together 26%.", "These are the 8 modes with the largest shares of the heat on this mesh of 315 wavevectors, each with its number of equivalent wavevectors, its frequency, speed and lifetime, and their joint share: branch 3 at q = (0, 0, 1/5), ×2, 24 cm⁻¹, 4.1 km/s, 11 ps, 3.8%; branch 2 at q = (0, 1/9, 1/5), ×4, 24 cm⁻¹, 2.8 km/s, 10 ps, 3.2%; branch 1 at q = (0, 0, 1/5), ×2, 13 cm⁻¹, 2.1 km/s, 35 ps, 3.2%; branch 3 at q = (0, 1/9, 0), ×2, 38 cm⁻¹, 5.0 km/s, 5.0 ps, 3.1%; branch 3 at q = (1/7, 0, 0), ×2, 41 cm⁻¹, 4.9 km/s, 4.6 ps, 3.0%; branch 2 at q = (0, 1/9, 0), ×2, 23 cm⁻¹, 3.2 km/s, 11 ps, 2.8%; branch 1 at q = (1/7, 0, 0), ×2, 17 cm⁻¹, 2.2 km/s, 20 ps, 2.7%; branch 2 at q = (1/7, 0, 0), ×2, 19 cm⁻¹, 2.8 km/s, 11 ps, 2.4%. The modes nearest Γ also stand for the longer waves that the mesh misses, so their shares, and those of the lowest frequencies, depend on the mesh. The four-phonon rates are sampled at random, so the lifetime and share of a mode that is scattered mostly that way can be far off.", "It would be 18% higher without four-phonon scattering, 1% higher with one isotope of each element, and the same by relaxation times, which treat every collision as resisting the flow. Tunnelling between modes gives 43% of it, or 0.40 W/(m K), which is left out of the shares of the heat above. Our own correction for the longest sound waves, which phono3py's mesh samples poorly, gives 9% of the conductivity. In grains of 100 nm, whose walls scatter every phonon, it is 0.86 W/(m K), or 92% as much. That includes 0.40 W/(m K) of tunnelling, which was calculated again with the walls' scattering added to the modes' widths. Of the heat in those grains, tunnelling aside, half is carried below 47 cm⁻¹ and nine tenths below 280, and the lowest three branches carry 59%. With tunnelling, the conductivity within such a grain is 0.96 W/(m K) along a, 0.97 along b and 0.68 along c. Tunnelling isn't calculated again for the mean values without four-phonon scattering and with one isotope of each element, but is held at 0.40 W/(m K).", "By the fitted force constants, the lowest optical mode at Γ is 51 cm⁻¹, moving the atoms mostly along a, with 54% of its kinetic energy on Ba (48% on Ba2), 22% on Ho and 16% on Cl; and the lowest mode of the waves that double the cell, at q = (0, 0, 1/2), is 28 cm⁻¹, moving the atoms mostly along b, with 42% of its kinetic energy on Ba (39% on Ba1), 37% on Ho and 17% on O. Under 40 cm⁻¹ the fit can be off by tens of cm⁻¹, and can hide a weak instability. A mode can be low because its atoms are heavy, so these shares needn't show which atom is held most loosely.", "At 600 K its phonons are strongly damped. Heat then also shifts their frequencies, which is left out, and can change the value by a third or more. The 4f levels of Ho, which scatter phonons and hold heat in a real crystal, are left out.", "A separate calculation of its harmonic spectrum, by frozen waves, found no imaginary mode at its own wavevectors."]}, "run_times": {"this_property": ["Drawing of randomly displaced supercells: 2 s on 4 vCPUs (AMD EPYC).", "Our DFT code, r²SCAN single point, 68 runs: from 10 s (72 atoms, 4 k-points) to 40 s (120 atoms, 4 k-points) on 16 vCPUs, summing to 20 min.", "Our DFT code, r²SCAN single point, 6 runs (72 atoms): from 17 s (2 k-points) to 31 s (3 k-points) on 4 vCPUs (AMD EPYC), summing to 2.4 min.", "Our DFT code, r²SCAN DFPT permittivity and Born charges with their ground state (24 atoms, 24 k-points): 2.0 min on 16 vCPUs (AMD EPYC).", "phono3py and FourPhonon, phonon Boltzmann transport with three-phonon scattering and randomly sampled four-phonon processes, after a fit of force constants to given forces (24 atoms, 315 three-phonon q-points): 11 min on 16 vCPUs (AMD EPYC).", "Together these used 8.9 vCPU-hours."]}}